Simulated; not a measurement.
{"formula": "C24H21F2NO3", "space_group": "P1", "property": "spin–orbit splittings at the band edges", "method": {"name": "r²SCAN with spin–orbit coupling", "program": "dft", "known_error": "In our tests on 11 semiconductors with no atom heavier than tellurium, r²SCAN's split-off energies were typically 5% under the measured ones (in Carrier and Wei, arXiv:cond-mat/0403409), while its gaps are usually too narrow, and its spin splittings have had only one test against measurement (Sakano et al., arXiv:1205.3005)."}, "notes": ["The bands, and so the gap, were made self-consistent with spin–orbit coupling, with no atom moved.", "Coordinates of k are in the reciprocal axes of the conventional cell.", "The remaining notes are on the crystal's structure and ground state.", "In a crystal of molecules, the gap in r²SCAN+rVV10 was typically 35 to 45% narrower than by G₀W₀ in our tests."], "structure": {"cell": {"a": 5.932, "b": 7.43, "c": 11.054, "alpha": 72.11, "beta": 88.83, "gamma": 87.02}, "sites": [["C", "1a", 0, 0, 0], ["C", "1a", 0.0102, 0.6118, 0.2632], ["C", "1a", 0.0716, 0.6303, 0.4749], ["C", "1a", 0.1461, 0.5779, 0.3694], ["C", "1a", 0.1777, 0.77, 0.8589], ["C", "1a", 0.2022, 0.3619, 0.66], ["C", "1a", 0.2121, 0.9083, 0.0293], ["C", "1a", 0.2165, 0.5727, 0.5915], ["C", "1a", 0.2481, 0.1284, 0.3119], ["C", "1a", 0.2639, 0.4273, 0.8643], ["C", "1a", 0.2725, 0.6406, 0.7868], ["C", "1a", 0.3, 0.7956, 0.9584], ["C", "1a", 0.3138, 0.0677, 0.4384], ["C", "1a", 0.3446, 0.308, 0.779], ["C", "1a", 0.3868, 0.2417, 0.2179], ["C", "1a", 0.4108, 0.3739, 0.9815], ["C", "1a", 0.5201, 0.1205, 0.4689], ["C", "1a", 0.5941, 0.2929, 0.252], ["C", "1a", 0.6608, 0.2319, 0.3787], ["C", "1a", 0.7219, 0.7574, 0.3661], ["C", "1a", 0.8004, 0.7012, 0.2644], ["C", "1a", 0.8591, 0.7204, 0.4725], ["C", "1a", 0.8778, 0.9784, 0.8997], ["C", "1a", 0.9659, 0.863, 0.8306], ["H", "1a", 0.0658, 0.5725, 0.1805], ["H", "1a", 0.025, 0.3316, 0.6838], ["H", "1a", 0.087, 0.4013, 0.8913], ["H", "1a", 0.0878, 0.0875, 0.2855], ["H", "1a", 0.1384, 0.271, 0.0863], ["H", "1a", 0.2087, -0.0206, 0.5122], ["H", "1a", 0.2587, 0.2818, 0.5965], ["H", "1a", 0.312, 0.5085, 0.3702], ["H", "1a", 0.3071, 0.9248, 0.1075], ["H", "1a", 0.335, 0.1576, 0.83], ["H", "1a", 0.394, 0.6024, 0.5641], ["H", "1a", 0.4508, 0.6699, 0.762], ["H", "1a", 0.4673, 0.7286, 0.9806], ["H", "1a", 0.5218, 0.3358, 0.7536], ["H", "1a", 0.5567, 0.8282, 0.3613], ["H", "1a", 0.7001, 0.3826, 0.1804], ["H", "1a", 0.7127, 0.0493, 0.877], ["H", "1a", 0.8198, 0.272, 0.4069], ["H", "1a", 0.7898, 0.193, 0.0335], ["H", "1a", 0.801, 0.7619, 0.554], ["H", "1a", 0.8688, 0.8459, 0.7534], ["O", "1a", 0.1439, 0.6791, 0.6738], ["O", "1a", 0.6182, 0.3869, 0.9723], ["O", "1a", 0.9189, 0.1072, 0.0732], ["N", "1a", 0.3001, 0.3073, 0.0935], ["F", "1a", 0.5867, 0.0603, 0.592], ["F", "1a", 0.6656, 0.7344, 0.1621]], "relaxed_in": "r²SCAN+rVV10", "starting_structure": "a measured one from the Crystallography Open Database"}, "values": {"r²SCAN_gap_without_the_coupling_eV": 3.71, "r²SCAN_gap_with_the_coupling_eV": 3.71, "valence_top_at": "zone-boundary point k = (0.5, 0.5, 0.5)", "conduction_bottom_at": "zone-boundary point k = (0.5, 0.5, 0.5)", "valence_spin_splitting_meV": 0, "valence_spin_splitting_coefficient_α_eV_Å": "under 0.05", "conduction_spin_splitting_meV": 0, "conduction_spin_splitting_coefficient_α_eV_Å": "under 0.05"}, "ground_state": {"method": "r²SCAN+rVV10", "program": "dft", "energy_above_hull_meV_per_atom": 212, "magnetic_order": "none"}, "notes_on_the_results": {"notes": ["Without the coupling, neither edge is a threefold level that lies clear of the other bands, so no split-off energy is given.", "Spins at the valence edge: the band's two branches lie within 1 meV of each other. Near the zone-boundary point k = (0.5, 0.5, 0.5) they have no splitting that is linear in k, or one with a coefficient under 0.05 eV Å.", "Spins at the conduction edge: the band's two branches lie within 1 meV of each other. Near the zone-boundary point k = (0.5, 0.5, 0.5) they have no splitting that is linear in k, or one with a coefficient under 0.05 eV Å.", "The remaining notes are on the crystal's structure and ground state.", "Its volume ends 7% smaller than in the measured structure from which it began. The calculation leaves out thermal and zero-point expansion."]}, "run_times": {"this_property": ["r²SCAN single point, 2 runs (51 atoms): 10 s (24 k-points) and 28 s (96 k-points) on 16 vCPUs (AMD EPYC).", "r²SCAN single point with band energies, 2 runs (51 atoms, 24 k-points): 28 s (bands at 39 k-points) and 33 s (bands at 109 k-points) on 16 vCPUs (AMD EPYC).", "r²SCAN+SOC single point with band energies (51 atoms, 24 k-points, with a search for the band edges over many further k-points): 1.8 min on 16 vCPUs (AMD EPYC).", "Together these used 55 vCPU-minutes."]}}